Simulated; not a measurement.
{"formula": "Sc3OsAl3Si2", "space_group": "P-62m", "property": "Bader charges", "method": {"name": "r²SCAN, with Bader's analysis of the density", "program": "our DFT code", "known_error": "In our tests on over 100 crystals, our DFT code's and VASP's mean charges of an element differed by 0.01 e in the median, and by about 0.3 e at most, in perchlorates, where our DFT code's match a calculation with all the electrons."}, "notes": ["A Bader charge is not an oxidation state: in a salt it's usually smaller, and in an alloy it also counts how the atoms share the space.", "Our own script averages the atoms' charges, and gives any maximum of the density on a bond between two like atoms of a non-metal or metalloid to those atoms.", "Electrons between the atoms, as in an electride, count as an atom's unless the density has a maximum there.", "The values leave out spin–orbit coupling."], "structure": {"cell": {"a": 6.59, "c": 4.101}, "sites": [["Sc", "3f", 0.4242, 0, 0], ["Os", "1a", 0, 0, 0], ["Al", "3g", 0.7638, 0, 0.5], ["Si", "2d", "1/3", "2/3", 0.5]], "relaxed_in": "r²SCAN", "starting_structure": "a calculated one from the Alexandria database"}, "values": {"mean_charges_e": {"Sc": 1.55, "Os": -4.62, "Al": 1.64, "Si": -2.48}, "mean_basin_volumes_Å3": {"Sc": 11.2, "Os": 38.1, "Al": 8.0, "Si": 29.2}}, "ground_state": {"method": "r²SCAN", "program": "our DFT code", "energy_above_hull_meV_per_atom": 0, "magnetic_order": "none"}, "run_times": {"this_property": ["Our DFT code, r²SCAN single point with Bader charges (9 atoms, 768 k-points): 20 s on 4 vCPUs (AMD EPYC)."]}}